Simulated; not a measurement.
{"material": "amorphous SiO₂/largely crystalline HfO₂ with an oxide layer of 50% La and 50% Sm", "family": "dipole layers between amorphous silica and largely crystalline hafnia", "design": {"dopant": "La", "codopant": "Sm", "share": 50}, "added_cations_1e14_per_cm2": {"La": 3.63, "Sm": 3.63}, "method": "Learned potentials made this structure. NEP89 quenched the two films, and PET-MAD relaxed them, and then, with every mass set to 25 u, melted the middle of the stack at 5000 K, held it at 3200 K for 4.5 ps, cooled it to 1400 K in 9 ps and then to 100 K, and relaxed it. r²SCAN in our DFT code at 500 eV (PAW, Γ point, dipole correction) then relaxed it for up to 12 steps, towards 0.12 eV/Å. Atoms tagged 0 stayed where the potentials put them, and those tagged 2 moved as one body. The undoped stacks' and crystalline oxides' values were calculated beforehand in our DFT code, with the same PAW files. A threshold shift is the vacuum step of a blank, which is the same stack with a layer of HfO₂, less this stack's. The learned potential is poor for open 4f shells, so it melted Y in place of Sm, and only the DFT relaxation tells the two apart. There Sm is trivalent, with its 4f electrons held in the core, so their levels are left out of the gap.", "check_against_measurements": "This method missed its check: for six elements, differences between mean shifts were 0.32 V off, where 0.25 was allowed and predicting no change gives 0.44. That supports a large change's direction, and not its size. The other quantities are unchecked. No measured shift was compared for Sm.", "limits": "There is no silicon channel, gate metal or fixed charge, and the layer was put at the interface by hand. The potentials have no explicit long-range electrostatics. PET-MAD's energies favour large dipoles more than r²SCAN's do, so it probably exaggerates differences between layers. The slab's free faces can set its gap. The melt's height is fixed by an assumed volume for each oxide, which the added thickness mostly repeats.", "note": "This is one small glass. Its step scatters from glass to glass by 0.6 to 1.2 V, depending on the layer, so only the mean of many is a prediction. A state's shares are as our DFT code divides it among the atoms, and another division would give other shares.", "caution": "Some of these results are doubtful; see the notes after them.", "zero_of_the_shifts": "The blank only adds HfO₂ to HfO₂, which should shift nothing, yet its vacuum step lies 0.26 ± 0.05 V from that of the stack with no layer, for an unknown cause. So the zero of these shifts is unsure by about that much, and those from the blank were mostly more negative than the measured ones.", "threshold_shift_of_all_cells_V": {"mean": -0.546, "standard_error": 0.072, "cells": 128, "mean_from_the_stack_with_no_layer": -0.282}, "r2SCAN": {"vacuum_step_hafnia_less_silica_eV": 0.083, "slab_gap_eV": 4.143, "highest_filled_state_shares": {"O": 0.96, "Si": 0.01, "Hf": 0.02, "La": 0.01, "Sm": 0.0}, "lowest_empty_state_shares": {"O": 0.65, "Si": 0.23, "Hf": 0.01, "La": 0.1, "Sm": 0.02}, "threshold_shift_V": -1.672, "largest_force_left_eV_per_angstrom": 0.165, "dopants": {"La": {"effective_coordination_number": 5.07, "oxygen_bond_angstrom": 2.418, "share_of_its_oxygens_on_Si": 0.74, "share_of_its_oxygens_on_Hf": 0.3}, "Sm": {"effective_coordination_number": 5.25, "oxygen_bond_angstrom": 2.329, "share_of_its_oxygens_on_Si": 0.73, "share_of_its_oxygens_on_Hf": 0.32}}, "Si_O_Si_bridges": 38, "oxygens_on_one_Si": 19, "O_O_bonds": 0}, "structure_from_the_learned_potentials": {"cell_angstrom": [10.5, 10.5, 29.0], "elements": "O Si O O Si O O O O O O O Si Si O O Si Si O O Si O O O O O O Si Si O Si Si O Si Si Si O Si O O O Si Si O O O O O Si Si O O Si Si O O O O O O Si O O O O Si O O O O Si O O O O Hf O O Hf O O O O O O O Hf O O O O O O Hf O O O O Hf O O O Hf Hf O O Hf Hf O O O O O O O O Hf O Hf O Hf Hf O Hf O Hf O Hf O Hf Hf O Hf O O Hf O Hf Hf O O Hf O Hf O O O O O La O La La La O Sm O Sm O O O Sm O Sm", "tags": "11101010001001110000010010011111101100010101111100010010000101001011001012222211221111222121212211221211112221111112122212222121211121212221121111111111111111111111", "positions_angstrom": [[7.793, 7.821, 12.171], [2.234, 9.313, 14.366], [1.495, 4.357, 20.038], [10.174, 3.996, 5.047], [6.67, 6.916, 11.441], [6.128, 1.006, 5.525], [5.773, 1.489, 10.09], [4.032, 7.667, 8.148], [0.287, 7.834, 7.363], [8.171, 8.088, 7.712], [5.32, 7.648, 11.933], [9.475, 1.37, 5.438], [5.433, 10.312, 6.419], [2.908, 3.422, 8.988], [9.821, 8.51, 9.694], [0.87, 9.217, 11.549], [9.619, 8.668, 8.113], [2.504, 10.096, 6.681], [2.319, 4.42, 5.425], [2.261, 8.677, 5.879], [0.765, 8.012, 5.818], [6.916, 6.909, 9.827], [1.303, 0.606, 6.308], [10.314, 9.224, 5.208], [6.572, 5.395, 12.062], [5.412, 8.695, 6.102], [7.575, 3.194, 5.349], [3.804, 3.428, 15.474], [3.79, 8.195, 11.93], [2.116, 2.138, 8.647], [7.593, 4.439, 12.986], [0.095, 10.338, 12.446], [10.281, 3.921, 9.525], [4.936, 7.294, 6.844], [10.308, 5.669, 12.895], [7.743, 9.109, 13.18], [6.409, 2.52, 7.651], [6.594, 1.3, 8.712], [6.242, 6.45, 7.291], [8.975, 10.05, 12.604], [8.523, 5.543, 8.271], [0.52, 7.903, 10.675], [10.264, 0.127, 6.092], [8.117, 1.179, 9.356], [4.309, 2.558, 14.146], [3.467, 9.285, 13.164], [2.882, 6.917, 12.118], [7.457, 4.771, 14.568], [9.132, 2.937, 5.755], [0.816, 5.0, 5.679], [6.099, 10.469, 7.902], [1.741, 7.602, 9.629], [6.217, 2.586, 6.026], [9.75, 4.507, 8.145], [2.904, 10.348, 15.408], [9.269, 3.171, 7.359], [0.504, 5.069, 7.277], [4.152, 6.164, 5.968], [0.719, 6.55, 5.115], [3.705, 8.989, 10.5], [3.755, 4.588, 6.198], [1.204, 4.907, 13.207], [2.544, 9.824, 8.273], [3.454, 4.271, 7.762], [7.923, 8.617, 14.666], [7.463, 6.754, 8.284], [7.248, 2.868, 12.825], [3.215, 3.934, 10.411], [3.888, 0.28, 6.278], [4.923, 3.544, 5.7], [3.014, 8.497, 9.127], [9.679, 10.195, 7.555], [9.011, 0.812, 20.336], [2.728, 2.472, 21.933], [0.002, 2.463, 22.128], [4.132, 7.713, 22.423], [2.76, 0.715, 23.884], [8.012, 0.715, 23.884], [0.112, 4.252, 18.484], [6.424, 0.76, 20.03], [10.496, 5.96, 22.132], [8.006, 4.214, 23.899], [3.986, 4.255, 20.187], [1.478, 5.623, 17.724], [6.641, 4.188, 20.059], [6.934, 5.478, 17.891], [9.379, 4.21, 22.423], [2.756, 4.212, 23.894], [0.321, 0.708, 23.943], [6.562, 7.768, 16.588], [2.719, 5.958, 21.936], [8.936, 0.673, 15.989], [7.969, 5.958, 21.938], [7.896, 5.85, 19.709], [7.978, 2.474, 21.938], [0.002, 9.458, 22.124], [9.672, 3.434, 16.903], [3.957, 7.679, 20.251], [1.47, 2.463, 23.516], [8.008, 7.711, 23.889], [4.233, 9.414, 18.27], [5.567, 7.718, 23.953], [5.47, 7.726, 18.234], [10.396, 8.035, 18.533], [1.102, 2.295, 18.639], [9.53, 7.967, 16.648], [4.132, 4.214, 22.423], [6.72, 2.466, 23.52], [5.248, 9.463, 22.131], [9.468, 6.038, 18.422], [9.195, 9.663, 18.375], [0.896, 10.192, 13.862], [1.466, 7.56, 19.789], [4.277, 6.012, 18.24], [6.75, 9.661, 18.158], [0.317, 7.711, 23.948], [5.344, 4.204, 18.414], [5.572, 0.714, 23.946], [9.384, 7.709, 22.42], [5.565, 4.214, 23.952], [7.871, 9.599, 19.875], [4.138, 0.716, 22.419], [2.756, 7.711, 23.891], [6.716, 5.963, 23.523], [5.253, 2.467, 22.13], [8.097, 9.472, 16.571], [5.245, 5.966, 22.137], [2.747, 9.29, 19.712], [2.726, 9.462, 21.935], [2.699, 5.958, 19.655], [5.357, 0.725, 18.25], [6.832, 2.432, 18.102], [1.468, 9.458, 23.515], [6.754, 7.594, 19.729], [7.978, 9.461, 21.936], [2.686, 2.599, 19.824], [0.314, 4.21, 23.949], [9.389, 0.71, 22.418], [6.718, 9.463, 23.517], [3.445, 0.672, 20.233], [4.177, 2.402, 18.455], [1.464, 5.958, 23.52], [9.205, 7.86, 20.257], [7.745, 2.406, 19.921], [9.93, 6.237, 14.383], [0.012, 6.717, 11.616], [5.132, 3.695, 16.405], [1.929, 7.87, 14.922], [2.483, 2.728, 16.102], [3.421, 4.759, 12.551], [6.499, 10.182, 12.999], [7.604, 2.63, 15.913], [0.927, 1.093, 16.697], [10.481, 1.666, 9.433], [9.193, 4.024, 20.088], [8.148, 6.369, 15.964], [1.344, 9.61, 18.295], [7.347, 1.207, 11.527], [3.358, 4.911, 14.901], [5.916, 0.676, 16.226], [0.04, 1.233, 11.667], [4.768, 0.458, 14.427], [9.081, 4.714, 12.407], [1.458, 5.88, 15.428]]}, "structure_after_r2SCAN": {"cell_angstrom": [10.5, 10.5, 29.0], "elements": "O Si O O Si O O O O O O O Si Si O O Si Si O O Si O O O O O O Si Si O Si Si O Si Si Si O Si O O O Si Si O O O O O Si Si O O Si Si O O O O O O Si O O O O Si O O O O Si O O O O Hf O O Hf O O O O O O O Hf O O O O O O Hf O O O O Hf O O O Hf Hf O O Hf Hf O O O O O O O O Hf O Hf O Hf Hf O Hf O Hf O Hf O Hf Hf O Hf O O Hf O Hf Hf O O Hf O Hf O O O O O La O La La La O Sm O Sm O O O Sm O Sm", "tags": "11101010001001110000010010011111101100010101111100010010000101001011001012222211221111222121212211221211112221111112122212222121211121212221121111111111111111111111", "positions_angstrom": [[7.629, 7.952, 12.143], [2.384, 9.768, 14.263], [1.661, 4.894, 19.86], [10.174, 3.996, 5.047], [6.597, 6.987, 11.396], [6.128, 1.006, 5.525], [5.878, 1.547, 10.126], [4.032, 7.667, 8.148], [0.287, 7.834, 7.363], [8.171, 8.088, 7.712], [5.125, 7.501, 11.87], [9.475, 1.37, 5.438], [5.433, 10.312, 6.419], [3.151, 3.422, 9.07], [9.85, 8.532, 9.675], [0.96, 9.527, 11.268], [9.619, 8.668, 8.113], [2.504, 10.096, 6.681], [2.319, 4.42, 5.425], [2.261, 8.677, 5.879], [0.765, 8.012, 5.818], [6.87, 6.975, 9.793], [1.303, 0.606, 6.308], [10.314, 9.224, 5.208], [6.636, 5.461, 11.968], [5.412, 8.695, 6.102], [7.575, 3.194, 5.349], [3.948, 4.163, 15.32], [3.766, 8.446, 11.917], [2.318, 2.132, 8.865], [7.682, 4.649, 12.971], [0.138, 10.515, 12.271], [10.289, 3.899, 9.508], [4.936, 7.294, 6.844], [10.428, 5.83, 12.828], [7.809, 9.268, 13.074], [6.409, 2.52, 7.651], [6.594, 1.3, 8.712], [6.242, 6.45, 7.291], [9.079, 10.036, 12.366], [8.523, 5.543, 8.271], [0.615, 8.051, 10.653], [10.264, 0.127, 6.092], [8.171, 1.205, 9.208], [4.291, 3.244, 13.976], [3.616, 9.647, 13.06], [2.627, 7.388, 12.156], [7.568, 5.149, 14.492], [9.132, 2.937, 5.755], [0.816, 5.0, 5.679], [6.099, 10.469, 7.902], [1.806, 7.64, 9.609], [6.217, 2.586, 6.026], [9.75, 4.507, 8.145], [2.951, 11.022, 15.132], [9.269, 3.171, 7.359], [0.504, 5.069, 7.277], [4.152, 6.164, 5.968], [0.719, 6.55, 5.115], [3.81, 9.119, 10.429], [3.755, 4.588, 6.198], [1.33, 5.068, 13.047], [2.544, 9.824, 8.273], [3.454, 4.271, 7.762], [8.191, 8.901, 14.546], [7.463, 6.754, 8.284], [7.333, 3.058, 12.984], [3.628, 4.041, 10.393], [3.888, 0.28, 6.278], [4.923, 3.544, 5.7], [3.067, 8.536, 9.125], [9.679, 10.195, 7.555], [9.197, 1.365, 20.108], [2.911, 3.017, 21.735], [0.186, 3.009, 21.93], [4.315, 8.258, 22.225], [2.944, 1.26, 23.686], [8.195, 1.261, 23.686], [0.226, 4.813, 18.375], [6.591, 1.298, 19.856], [10.679, 6.505, 21.934], [8.189, 4.76, 23.701], [4.14, 4.782, 19.992], [1.504, 6.38, 17.728], [6.793, 4.71, 19.91], [6.934, 6.131, 17.836], [9.562, 4.756, 22.225], [2.939, 4.757, 23.696], [0.505, 1.254, 23.745], [6.85, 8.325, 16.496], [2.903, 6.503, 21.738], [9.206, 1.139, 15.807], [8.153, 6.503, 21.74], [8.011, 6.417, 19.585], [8.162, 3.019, 21.74], [0.186, 10.004, 21.926], [9.778, 4.122, 16.726], [4.162, 8.213, 20.051], [1.653, 3.008, 23.317], [8.192, 8.256, 23.69], [4.48, 9.934, 18.083], [5.751, 8.263, 23.755], [5.653, 8.185, 18.05], [10.661, 8.471, 18.369], [1.228, 2.855, 18.443], [9.893, 8.431, 16.441], [4.315, 4.76, 22.225], [6.904, 3.011, 23.322], [5.432, 10.008, 21.933], [9.504, 6.564, 18.224], [9.461, 10.089, 18.197], [0.988, 10.445, 13.638], [1.665, 8.164, 19.726], [4.36, 6.541, 18.047], [7.047, 10.335, 17.899], [0.501, 8.257, 23.75], [5.461, 4.728, 18.269], [5.755, 1.26, 23.748], [9.567, 8.254, 22.222], [5.748, 4.76, 23.754], [8.089, 10.129, 19.658], [4.321, 1.262, 22.221], [2.94, 8.256, 23.692], [6.899, 6.509, 23.325], [5.436, 3.012, 21.932], [8.426, 9.878, 16.394], [5.429, 6.511, 21.939], [2.966, 9.843, 19.514], [2.91, 10.007, 21.737], [2.846, 6.529, 19.509], [5.546, 1.251, 18.051], [6.962, 3.0, 17.929], [1.652, 10.004, 23.317], [6.928, 8.213, 19.558], [8.162, 10.007, 21.738], [2.839, 3.134, 19.63], [0.498, 4.755, 23.751], [9.572, 1.256, 22.22], [6.902, 10.008, 23.319], [3.624, 1.22, 20.039], [4.294, 2.908, 18.241], [1.648, 6.504, 23.321], [9.395, 8.349, 20.078], [7.878, 2.924, 19.747], [10.122, 6.499, 14.271], [-0.001, 6.929, 11.593], [5.278, 4.276, 16.252], [2.184, 8.407, 15.013], [2.506, 3.74, 15.963], [3.536, 5.202, 12.409], [6.643, 10.405, 12.89], [7.784, 3.059, 15.763], [1.088, 1.66, 16.528], [10.572, 1.667, 9.298], [9.351, 4.588, 19.926], [8.411, 6.716, 15.959], [1.584, 10.146, 18.092], [7.687, 1.438, 11.493], [3.702, 5.675, 14.686], [5.966, 1.316, 16.002], [-0.15, 1.441, 11.566], [4.901, 1.103, 14.128], [9.181, 4.86, 12.387], [1.645, 6.302, 15.385]]}, "notes_on_the_results": {"known_limit": "Where our DFT code holds a lanthanide's 4f shell in the core, it uses pslibrary's PAW files with an added f projector. That projector was set by agreement with VASP, so a repeat in VASP isn't wholly independent. "}, "run_times": ["melt and quench of 2 cells with the learned potential PET-MAD, 64 runs (164 atoms): 2,513 to 6,662 s each on 4 vCPUs (AMD EPYC, Intel Xeon).", "r²SCAN relaxation in our DFT code, 128 runs (164 atoms): 166 to 1,082 s each on 16 vCPUs (AMD EPYC, Intel Xeon).", "HSE06 single point in our DFT code, 4 runs (164 atoms): 564 to 1,004 s each on 16 vCPUs (AMD EPYC, Intel Xeon)."]}